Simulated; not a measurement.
{"formula": "Hf2(CN2)N2", "space_group": "P-3m1", "property": "point defect", "of": {"defect": "Sc on Hf's site"}, "method": {"name": "HSE06 supercell at one k-point, with the atoms held where r²SCAN left them after a search in PBEsol, and corrected for its size", "program": "VASP 6.6.1, with our DFT code for the band gap and the permittivities, and pydefect 0.10.1 for the correction", "known_error": "Only two deep acceptors' levels were checked, which were 0.06 and 0.13 eV deeper than measured."}, "notes": ["Charges from +1 to −1 were calculated, in a supercell of 63 atoms whose images lie 10.1 Å apart. There, at one mean-value k-point, away from Γ, VASP relaxed nine defect structures with PBEsol, and then, with r²SCAN, the best at each charge that the defect held. A relaxation stops, often at its first step in the second functional, once it is predicted to gain under 4 meV more in the first or 8 meV in the second, and that gain is counted. One that runs out of steps may have up to 50 meV left. The size correction (after Kumagai and Oba) uses a static permittivity of 16.9 to 18.3 by axis.", "Where Sc has a partly filled d or f shell, its levels are less sure, since its structures and spins come from semilocal functionals, and a hybrid too can misplace such a shell.", "This Sc has no valence electron left to give once the defect's charge is −1, so at +1 the further holes are on the host's atoms. Only the nearest neighbours are listed, so longer bonds may be left out.", "The remaining notes are on the crystal's structure and ground state.", "The gap in r²SCAN is typically 20 to 30% too narrow, by our tests."], "caution": "Some of these results are doubtful; see the notes after them.", "structure": {"cell": {"a": 3.515, "c": 8.04}, "sites": [["Hf", "2d", "1/3", "2/3", 0.3358], ["C", "1a", 0, 0, 0], ["N", "2c", 0, 0, 0.1524], ["N", "2d", "1/3", "2/3", 0.6057]], "relaxed_in": "r²SCAN", "starting_structure": "a calculated one, made by putting other elements into a structure from the Materials Project or the Crystallography Open Database and relaxing it with the learned potential PET-OMat"}, "values": {"host_band_gap_eV": 3.54, "stable_charges": [1, -1], "transition_levels": [{"charges": "+1/-1", "above_valence_band_eV": 0.54, "below_conduction_band_eV": 3.0}]}, "ground_state": {"method": "r²SCAN", "program": "our DFT code", "energy_above_hull_meV_per_atom": 0, "magnetic_order": "none"}, "notes_on_the_results": {"notes": ["VASP then ran HSE06 on three of the defect's structures and on the perfect cell, with the atoms held. Those are the states that were stable in r²SCAN or might become so, with any other spin that lay lowest in PBEsol but that neither of the two could hold, and the hybrid hasn't tested any other charge. The valence-band top is the perfect cell's highest level, moved by r²SCAN's step from its k-point to the true top, and the gap of 3.5 eV is HSE06's by our DFT code. These values leave out spin–orbit coupling, which hardly changes the ground state's gap.", "As the Fermi level rises through the gap, the defect's charge goes from +1 to −1. (+1/−1) lies 0.54 eV above the valence-band top and 3.00 eV below the conduction-band bottom. It takes more than one electron at once (negative U), and there the charge 0 lies 0.19 eV higher.", "Counting from the valence-band top, the study from r²SCAN's energies, in the same gap, has (+1/−1) at 0.46 eV.", "At a charge of −1, it has 7 N at 2.10 to 2.62 Å, where Hf had 7 N at 2.08 to 2.51 Å. At a charge of +1, it has 7 N at 2.10 to 2.46 Å, where Hf had 7 N at 2.08 to 2.51 Å, and lies 0.4 Å off the site, and two N have formed a bond of 1.57 Å.", "HSE06 often makes so wide a gap too narrow, by a few tenths of an eV or, in the widest, by over 2 eV, so levels may lie further from one edge or both than is given, and one just inside the true gap may be missed."]}, "run_times": {"this_property": ["Our DFT code, r²SCAN single point (7 atoms, 144 k-points): 6 s on 4 vCPUs (AMD EPYC).", "Our DFT code, HSE06 single point with band energies (7 atoms, 144 k-points, bands at 1 k-point): 23 s on 16 vCPUs (AMD EPYC).", "Our DFT code, r²SCAN single point with band energies (7 atoms, 243 k-points, bands at 4 k-points): 6 s on 4 vCPUs (AMD EPYC).", "Our DFT code, r²SCAN DFPT Γ-point phonons, permittivity and Born charges with their ground state (7 atoms, 144 k-points, further k-points of its own for the field's response): 16 s on 16 vCPUs (AMD EPYC).", "pydefect, finite-size charge corrections, 14 runs: 2 to 3 s each on 4 vCPUs, summing to 37 s.", "Its runs, timed or not, include those on the perfect crystal, and the semilocal search for the defect's structures."]}}